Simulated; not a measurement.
{"title": "A matched pair for the selective deposition of Co: CCTBA, with no inhibitor, on Cu(111) and on SiO₂", "precursor": "CCTBA [dicobalt hexacarbonyl tert-butylacetylene]", "co-reactant": "H₂ [hydrogen]", "series": ["Selective deposition: CCTBA [dicobalt hexacarbonyl tert-butylacetylene], with no inhibitor, on two surfaces. The first is each member in turn, and the second is amorphous SiO₂ with 4.1 OH per nm²", "Selective deposition: each precursor, with no inhibitor, on two surfaces. The first is bare Cu(111), and the second is amorphous SiO₂ with 4.1 OH per nm²"], "method": "Plane-wave PAW DFT, on periodic slabs. Learned potentials quenched any glass and proposed the poses and paths, and r²SCAN+rVV10 refined the lowest, so it gives the structures, bond lengths and charges. The other functionals' energies are single points on those structures, with hybrids only where the slab has a gap. A lower pose or path may exist, and only a few sorts of first reaction were searched.", "known_errors": "Such calculations failed our test of whether they predict a measured selectivity. A kinetic rule, which we fixed beforehand, turned their energies into a call of growth on one surface, on the other, or with no selectivity. It was right for 22 of 50 published cases (44%), where always saying “no selectivity” is right for 25. Of the 25 selective cases it got 6 and had 3 backwards, and it called 9 of the other 25 selective. Where all the functionals agreed it was right for 19 of 38. On 24 further cases it got 11, as does that same guess. This tests the slabs, the energies and that rule together, and says nothing of any one energy's accuracy. The simpler comparisons of rates that are given here weren't tested themselves, and neither they nor the methods' agreement should be read as a forecast of whether or where a film grows. Each surface is one small, ideal patch, which is taken to stay as it is. A rate is that of the most reactive site that was found, however scarce, so a face with few such sites can seem as reactive as one with many. Steps, grain boundaries, dirt, later reactions, the precursor's decomposition in the gas and the growth of nuclei are left out, so a ratio of first steps' rates isn't a film's selectivity. This method's transition states missed our check against measurements: r²SCAN+rVV10 put 18 of 19, mostly of small molecules on silicon and metals, lower against the gas than experiments do, and was off by 0.38 eV on average (76% of their mean size, or 3.7 decades in a rate at 250 °C), and rev-vdW-DF2 by 0.30 eV (59%). A second check judged r²SCAN+rVV10's mean errors by pass marks that we fixed beforehand. Its measurements are mostly of small molecules, and its desorptions mostly of weakly bound ones, near 200 K. The 55 free-energy barriers to desorption from metals were 22% off, mostly too high, which passes, but is no better than guessing one value for all (rev-vdW-DF2 was 30% off, mostly too low, and misses). Without Au and Ag r²SCAN+rVV10's error is 32%, which would miss. The 31 on bare oxides and graphite were 18% off, which passes (rev-vdW-DF2 was 29% off, and misses). The 20 prefactors of desorption were 1.5 decades off, mostly too high, which only just passes, but is no better than guessing one value for all. The 16 free-energy barriers to a first reaction on metals were 26% off, mostly too low, which misses (rev-vdW-DF2 was 26% off, mostly too low, and misses). The 14 free-energy barriers to a layer's decomposition on metals were 51% off, mostly too high, which misses, and is no better than guessing one value for all (rev-vdW-DF2 was 50% off, and misses). The worst was four times too high, in a perfect layer that left its fragments no free site, and 3 more layers gave no value. The 10 chances that a precursor reacts at a collision were 4.2 decades off, too high in 8, which misses, and is no better than guessing one value for all (rev-vdW-DF2 was 4.0 decades off, too high in 8, and misses). About half of those references are our estimates from the dose that saturates a face, whereas the calculation is for its best site. The 12 chances that H₂ or CH₄ reacts at a collision with a metal were 1.6 decades off, too high in 12, which passes (rev-vdW-DF2 was 1.0 decades off, too high in 10, and passes). The 43 full layers' densities were 27% off, which misses. On metals the outcome was right for 42 of 43 molecules that react on heating, and 18 of 27 that leave whole, which misses. Another 5 of its slowest cases hadn't ended. No rate was checked for a precursor of Mo, Ru or Hf, on a native oxide, or for any precursor on a layer. The SiO₂ slab isn't in its lowest form. The values here count from the slab as it was prepared, unless they say otherwise.", "definitions": "Energies are electronic ones, in eV, with no zero-point term. A binding energy, a top and a reaction energy count from the surface and the molecule apart, and are negative where they lie lower. A reaction's top is its highest saddle, or what stands in for one, and its products may lie higher still. Its barrier is that top above the whole molecule's bound state, as it's given. No barrier was searched between that state and the gas or a path's start, so the desorption barrier is taken as the binding's size. A reaction's values are those of the site where its path was followed, and its product may lie lower at another. A table of the fastest reaction's rates takes each method's own fastest at each temperature. A star marks what is bound to the surface, and ·H a molecule or ligand that has taken up a hydrogen.", "rates": {"about": "Rates are by transition-state theory, from each named method's energies on r²SCAN+rVV10's structures, with a value for each temperature. The spread is the range of the methods' logarithms. rev-vdW-DF2 and optB88-vdW are close kin, so their agreement shows little. Gases are ideal, with their translation, rigid rotation, symmetry number and spin. Calculated vibrations are r²SCAN+rVV10's harmonic ones, of the whole molecule and of the surface's light atoms that it engages. A small imaginary one counts as real, and any under 50 cm⁻¹ is raised to that. Estimated vibrations come from a rule of ours, which turns a gas's rigid motions into soft vibrations and is fitted to calculated ones, so their prefactors are only typical ones. On 919 calculated states, most of them outside that fit, it misses the free energy's thermal part by 12% on average (about 13-fold in a rate at 280 °C), and by far more with bulky ligands, so it's shifted to match a like calculated state where there is one. Every site is taken to cover 0.2 nm², to match the calculated one, to ignore its neighbours and to trap each molecule that strikes it while it's empty. Desorption follows from that by detailed balance. “At once” marks a constant over kT/h, about 10¹³ s⁻¹, where this theory fails and no spread is given. A reaction's rate is how fast an unreacted site is converted for good, if that were its only reaction. A product can fall back until its by-product leaves, or until a further step uses it up, which is assumed to take a second. Only the time that a site spends unreacted is counted, so a rate can exceed that step's. An H atom that splits off an arriving molecule on a metal is assumed not to return. The rate includes the wait for a molecule, so it can't exceed the collisions, and methods that all reach that limit may still differ on the barrier. Tunnelling, other conformers and a weakly bound molecule's free gliding are left out, so the spread isn't the whole error. These are single steps on an ideal face, and not rates of growth.", "celsius": [150, 250, 350], "pressures_Pa": {"precursor": 10, "co-reactant": 100}}, "surfaces": {"Cu(111)": {"is": "bare Cu(111)", "work_function_eV": {"r²SCAN+rVV10": 4.94}}, "SiO₂": {"is": "amorphous SiO₂ with 4.1 OH per nm²", "note": "This is one patch of 1.5 nm² of one glass, whose sites differ from each other and from other patches'. It has strained small rings, and hollows about 5 Å deep.", "slab's_band_edges_from_the_vacuum_eV": {"r²SCAN+rVV10": {"highest_filled": -8.15, "lowest_empty": -1.93}, "HSE06-D3(BJ)": {"highest_filled": -9.09, "lowest_empty": -1.75}}}}, "precursor_on_the_clean_surfaces": {"SiO₂": {"cell": "1.45 nm², 101 atoms before the gas, 1×1 k-points and 540 eV", "whole_molecule": {"held_by": "2 hydrogen bonds between its O and the face's H", "shortest_distances_Å": {"its O to the face's H": 2.08}, "bader_charge_of_the_bound_molecule_e": 0.0, "binding_energy_eV": {"r²SCAN+rVV10": -1.11, "rev-vdW-DF2": -0.89, "optB88-vdW": -1.36, "HSE06-D3(BJ)": -1.17, "ωB97M-V": -1.16, "spread": "0.47 eV (42%)"}, "vibrations": "calculated", "desorption": {"log10_prefactor_per_second_at_250_C": 19.5, "log10_rate_constant_per_second": {"r²SCAN+rVV10": [7.7, 9.9, 11.5], "rev-vdW-DF2": [10.2, 12.0, "at once"], "optB88-vdW": [4.7, 7.5, 9.4], "HSE06-D3(BJ)": [7.0, 9.4, 11.0], "ωB97M-V": [7.1, 9.5, 11.1], "spread": [5.5, 4.5, null]}}}, "fastest_reaction_by_r²SCAN+rVV10_at_250_C": {"equation": "CCTBA → Co₂(CO)₅(C₆H₁₀)* + CO", "doubts": ["Its top is the highest structure on the lowest way through all that DFT's search calculated, and may be no true saddle.", "Some of these results are doubtful; see the notes after them."], "sort": "loss of its CO to the gas", "lengths_at_its_top_Å": {"Co–C, parting": 3.62, "Co–O, forming": 3.87}, "barrier_eV": {"r²SCAN+rVV10": 1.8, "rev-vdW-DF2": 1.57, "optB88-vdW": 1.62, "HSE06-D3(BJ)": 1.52, "ωB97M-V": 1.48, "spread": "0.32 eV (18%)"}, "reaction_energy_with_the_by_product_in_the_gas_eV": {"r²SCAN+rVV10": 0.64, "rev-vdW-DF2": 0.72, "optB88-vdW": 0.42, "HSE06-D3(BJ)": 0.54, "ωB97M-V": 0.4, "spread": "0.32 eV (50%)"}, "the_same_with_the_product_settled_to_a_lower_form_which_the_rates_do_not_use_eV": {"r²SCAN+rVV10": 0.29, "rev-vdW-DF2": 0.41, "optB88-vdW": -0.07, "HSE06-D3(BJ)": 0.12, "ωB97M-V": -0.03, "spread": "0.48 eV (166%)"}, "desorption_barrier_of_the_by_product_eV": {"r²SCAN+rVV10": 0.25, "rev-vdW-DF2": 0.21, "optB88-vdW": 0.34, "HSE06-D3(BJ)": 0.27, "ωB97M-V": 0.27, "spread": "0.13 eV (52%)"}, "vibrations": "calculated and estimated", "log10_prefactor_per_second_at_250_C": 15.2, "notes_on_the_results": {"doubts": ["An approximate top stands in for its transition state, so its rate is rough.", "Its top has no imaginary vibration among the atoms that were moved, so it's very flat, or needs more of the face to move."]}}, "log10_rate_of_the_fastest_reaction_per_site_per_second": {"r²SCAN+rVV10": [-9.4, -7.8, -6.6], "rev-vdW-DF2": [-9.3, -7.7, -6.5], "optB88-vdW": [-4.5, -3.7, -3.1], "HSE06-D3(BJ)": [-5.5, -4.6, -3.9], "ωB97M-V": [-5.0, -4.2, -3.6], "spread": [4.9, 4.1, 3.5]}, "other_reactions": [{"equation": "O–H* + CCTBA → O–Co₂(CO)₆(C₆H₁₀·H)*", "r²SCAN+rVV10": {"reaction_energy_eV": -0.41}, "notes_on_the_results": {"doubts": ["At 250 °C its product mostly falls back."]}}]}}, "co_reactant_on_the_clean_surface": {"Cu(111)": {"cell": "0.88 nm², 64 atoms before the gas, 4×4 k-points and 510 eV", "whole_molecule": {"held_by": "no bond or hydrogen bond, going by distances", "shortest_distances_Å": {"its H to the face's Cu": 2.99}, "bader_charge_of_the_bound_molecule_e": -0.01, "binding_energy_eV": {"r²SCAN+rVV10": -0.04, "rev-vdW-DF2": -0.04, "optB88-vdW": -0.06, "spread": "0.02 eV"}, "vibrations": "calculated", "desorption": {"log10_prefactor_per_second_at_250_C": 11.4, "log10_rate_constant_per_second": {"r²SCAN+rVV10": [11.9, 11.8, 11.7], "rev-vdW-DF2": [12.0, 11.9, 11.8], "optB88-vdW": [11.8, 11.7, 11.6], "spread": [0.2, 0.2, 0.2]}}}, "fastest_reaction_by_r²SCAN+rVV10_at_250_C": {"equation": "H₂ → H* + H*", "doubts": ["Some of these results are doubtful; see the notes after them."], "sort": "scission of its H–H bond", "lengths_at_its_top_Å": {"H–H, parting": 0.91}, "bader_charge_of_the_gas's_atoms_at_its_end_e": -0.6, "barrier_eV": {"r²SCAN+rVV10": 0.37, "rev-vdW-DF2": 0.57, "optB88-vdW": 0.68, "spread": "0.31 eV (84%)"}, "top_eV": {"r²SCAN+rVV10": 0.33, "rev-vdW-DF2": 0.53, "optB88-vdW": 0.62, "spread": "0.29 eV (88%)"}, "reaction_energy_eV": {"r²SCAN+rVV10": -0.73, "rev-vdW-DF2": -0.38, "optB88-vdW": -0.28, "spread": "0.45 eV (62%)"}, "vibrations": "calculated", "log10_prefactor_per_second_at_250_C": 9.6, "notes_on_the_results": {"doubts": ["By r²SCAN+rVV10 at 250 °C its H could return within a second, so its rate holds only if that H is carried off.", "Its reaction energy is that of a lower form of the product, to which no way was calculated."]}}, "log10_rate_of_the_fastest_reaction_per_site_per_second": {"r²SCAN+rVV10": [0.7, 1.4, 1.8], "rev-vdW-DF2": [-1.7, -0.6, 0.2], "optB88-vdW": [-2.8, -1.5, -0.6], "spread": [3.5, 2.9, 2.4]}}}, "run_times": {"about": "Measured hours of all the calculations that this pair draws on, most of which other records share. A card is a GPU.", "programs": ["dft", "dft", "PET-MAD-S 1.6.0", "dft-python", "simple-dftd3 1.7"], "r²SCAN+rVV10": {"core_hours": 2522.3}, "rev-vdW-DF2": {"core_hours": 215.33}, "optB88-vdW": {"core_hours": 223.44}, "HSE06-D3(BJ)": {"core_hours": 45.1}, "ωB97M-V": {"core_hours": 226.24, "card_hours": 0.01}, "searches, and other runs": {"core_hours": 631.36, "card_hours": 0.11}}}